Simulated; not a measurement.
{"fragment": "Rh(CH3NC(CH3)NCH2)", "formula": "RhC4H8N2", "face": "RhAl(110)", "about": "Part of a network of reactions for the thermal atomic layer deposition of RhAl on itself. The slab was cut from the crystal at rev-vdW-DF2's lattice (a = 2.990 Å), and is 6.4 Å thick, with its lowest 50% of atoms held and Al and Rh outermost. In rev-vdW-DF2 it had the lowest surface energy of 8 endings of 5 low-index faces that aren't polar, each in its smallest cell, at chemical potentials midway between those of the film's equilibria with its two neighbouring solids. In rev-vdW-DF2's tests of this slab with Cl, CO and an adatom, a finer k-mesh than the energies' moved an energy of adsorption by up to 0.04 eV (2.3%), a wider cell (where the site was the same) by 0.009 eV (0.5%), and more held layers by 0.06 eV (3.7%), where the percentages are of those energies' mean size.", "method": "Plane-wave PAW DFT. rev-vdW-DF2 made the structures and vibrations, from starts that learned potentials proposed, and r²SCAN+rVV10, optB88-vdW and RPBE are single points on those structures. optB88-vdW is close kin to rev-vdW-DF2, so their agreement shows little, and RPBE has no dispersion, so it binds large fragments too weakly. A star marks what is adsorbed. Each fragment is alone in its cell on a clean face, where a film that grows is crowded and rough. Energies are electronic, with no zero-point energy unless they say so. The slab is Al32Rh32, with its lowest 32 atoms held, in a cell of 1.01 nm² by 25 Å, with a dipole correction. Its k-mesh is 2×2 shifted for structures and 3×3 for energies, which are extrapolated from a Gaussian smearing of 0.2 eV. Each energy had a search for lower electronic states. rev-vdW-DF2's also tested for a magnet, and the other methods have spin only where it found one. Free molecules and solids were relaxed in rev-vdW-DF2 too, in cells and meshes of their own, and each method has one cutoff for them and the slab. Atoms count as bonded within 1.22 times the sum of their covalent radii plus 0.1 Å, and hollows of different stacking aren't told apart. Wavenumbers are with the slab held still, so by the reduced mass the stretch of a bond to one of its atoms is too low, by up to about half where that atom is much the lighter.", "search": "The learned potential PET-MAD relaxed 112 starts, which were made by docking it at random sites. It then tried 96 changes to the lowest. Another learned potential relaxed 144 more starts. DFT relaxed 5 of the proposed structures.", "known_errors": ["Against 9 binding energies of H, O and small molecules on Ru, Rh and Ir, derived from measurements, the mean absolute error was 0.33 eV (29% of the mean size) in rev-vdW-DF2, 0.49 (43%) in r²SCAN+rVV10, 0.33 (29%) in optB88-vdW and 0.29 (25%) in RPBE. In rev-vdW-DF2, all of them were too strong. RPBE's error is mostly that of NH₃ and two alkanes, which it binds too weakly or not at all. In rev-vdW-DF2, 7 differences between them of over 0.2 eV (0.61 on average) were 25% off, and 100% had the right sign. So rev-vdW-DF2 missed our pass mark (0.2 eV and 25%, with differences under 50% off and 85% right in sign). Trends between faces are barely tested. No measured case had a halogen, a precursor or a large ligand, or was on Mo or a compound.", "In all 26 whole reactions that were checked against tabulated enthalpies (of metal halides, carbonyls and RuO₄), all four methods put the way from the gaseous precursor to the film too far uphill, by a mean 1.6 to 1.9 eV a molecule (47% to 57% of the mean size). Their spread doesn't show this error, and how it's shared among the steps is unknown.", "A random 75 early fragments were searched again, about three times as hard and from another seed. In rev-vdW-DF2 that found a state over 0.1 eV lower (3% of a mean formation energy) in 6 of them, by at most 0.8 eV. The larger ones among them had had about 50 to 65 starts on PET-MAD, where later ones have 112."], "first_starts_that_became_something_else_on_PET-MAD": {"Rh* + CH3NC(CH3)NCH2*": 1}, "formation_energy_eV": {"reaction": "Rh(solid) + 4 CH4(g) + 2 NH3(g) → Rh(CH3NC(CH3)NCH2)* + 7 H2(g)", "rev-vdW-DF2": 4.56, "r²SCAN+rVV10": 5.09, "optB88-vdW": 4.36, "RPBE": 6.4, "range": "2.04 eV, 40% of their mean size (0.73 eV without RPBE)", "signs": "agree"}, "in_rev-vdW-DF2": {"bonded": "Rh to 2 Al and 2 Rh; N to 1 Rh; N to 1 Al", "bonds_to_the_slab_Å": {"Rh1–Al(s)": [2.37, 2.37], "Rh1–Rh(s)": [2.76, 2.76], "N5–Rh(s)": [2.13], "N11–Al(s)": [1.95]}, "own_bonds_Å": {"Rh1–C2": 2.06, "C2–N5": 1.41, "N5–C6": 1.34, "C6–C7": 1.5, "C6–N11": 1.33, "N11–C12": 1.46}, "bader_charge_e": -1.49, "bader_charges_e": {"Rh1": -0.8, "C2": 0.27, "N5": -1.14, "C6": 1.03, "C7": 0.02, "N11": -1.34, "C12": 0.32}, "work_function_eV": {"clean": 5.05, "with_it": 3.75}, "d_band_centre_of_the_bonded_atoms_when_clean_eV": -1.61, "largest_move_of_a_slab_atom_Å": 0.17, "poses_and_their_eV_above_it_on_the_structures_mesh": [["Rh to 2 Al and 2 Rh; N to 1 Rh; N to 1 Al", 0.0], ["Rh to 2 Al and 2 Rh; N to 1 Rh; N to 1 Al", 0.03], ["Rh to 2 Al and 2 Rh; N to 1 Rh (×2)", 0.17], ["Rh to 2 Al and 2 Rh; C to 1 Al and 1 Rh; N to 1 Al and 1 Rh", 0.31], ["Rh to 2 Al and 2 Rh; C to 1 Rh; N to 1 Rh; N to 1 Al", 0.33]], "structure_Å": "Rh1 0.00 0.00 1.66; C2 1.82 -0.19 2.61; H3 2.43 0.71 2.48; H4 1.44 -0.33 3.64; N5 2.38 -1.35 2.02; C6 2.69 -2.44 2.72; C7 2.92 -2.35 4.21; H8 3.13 -1.32 4.51; H9 3.78 -2.98 4.50; H10 2.04 -2.71 4.76; N11 2.84 -3.60 2.08; C12 3.23 -4.79 2.82; H13 4.26 -4.71 3.23; H14 3.23 -5.65 2.13; H15 2.53 -5.02 3.64; Al(s) 1.00 1.30 -0.06; Al(s) -0.85 -1.36 -0.08; Rh(s) 1.82 -1.22 -0.03; Rh(s) -1.65 1.24 -0.17; Al(s) 2.66 -3.69 0.14"}, "run_times": ["a search for a fragment's poses with the learned potential PET-MAD (79 atoms): 632 s on 16 vCPUs (AMD EPYC).", "relaxations with a learned potential, and not DFT (79 atoms): 28 s on one shared H100.", "rev-vdW-DF2 relaxation of a slab, 6 runs (64 to 79 atoms): 21 to 517 s each on 16 vCPUs (AMD EPYC, Intel Xeon).", "rev-vdW-DF2 single point on a slab, with a search for lower electronic states, 3 runs (64 to 79 atoms): 12 to 197 s each on 16 vCPUs (AMD EPYC).", "r²SCAN+rVV10 single point on a slab, with a search for lower electronic states, 2 runs (64 to 79 atoms): 72 to 90 s each on 16 vCPUs (AMD EPYC).", "optB88-vdW single point on a slab, with a search for lower electronic states, 2 runs (64 to 79 atoms): 21 to 101 s each on 16 vCPUs (AMD EPYC, Intel Xeon).", "RPBE single point on a slab, with a search for lower electronic states, 2 runs (64 to 79 atoms): 18 to 67 s each on 16 vCPUs (AMD EPYC, Intel Xeon).", "rev-vdW-DF2 force constants of an adsorbate by finite differences in the DFT code, 3 runs (79 atoms): 379 to 894 s each on 16 vCPUs (AMD EPYC, Intel Xeon)."]}